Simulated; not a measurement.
{"formula": "Mg3CrPt12", "space_group": "P4/mmm", "property": "electric field gradients and quadrupole couplings", "method": {"name": "r²SCAN", "program": "dft", "known_error": "These runs use the DFT code's usual PAW data, as the ground state did."}, "notes": ["The gradients are for atoms at rest. Vzz is the tensor's principal value of largest size. A coupling is the size of eQVzz/h, for the isotope's tabulated quadrupole moment Q (Stone, IAEA, INDC(NDS)-0833, 2021). A site's number counts its element's sites in the structure's order.", "Spin–orbit coupling is left out, which can move the gradients at and beside Pt. In our tests it moved some heavy elements' by next to nothing, and Bi's in Bi₂Se₃ by over half.", "The remaining notes are on the crystal's structure and ground state.", "r²SCAN can give a metal moments that are too large, or that the real one lacks, and can choose the wrong order."], "caution": "Some of these results are doubtful; see the notes after them.", "values": {"sites": {"Mg1": {"Vzz_1e21_V_per_m2": -0.01}, "Mg2": {"Vzz_1e21_V_per_m2": -0.04}, "Cr": {"Vzz_1e21_V_per_m2": 1.37, "asymmetry": 0.64, "isotope": "53Cr", "quadrupole_coupling_size_MHz": 4.95, "highest_NQR_line_MHz": 2.64}, "Pt1": {"Vzz_1e21_V_per_m2": -7.42, "asymmetry": 0.04, "Vzz_axis": "along c"}, "Pt2": {"Vzz_1e21_V_per_m2": 2.33, "asymmetry": 0.85, "Vzz_axis": "at right angles to c"}, "Pt3": {"Vzz_1e21_V_per_m2": -6.63, "asymmetry": 0.02, "Vzz_axis": "along c"}, "Pt4": {"Vzz_1e21_V_per_m2": -7.37, "asymmetry": 0.03, "Vzz_axis": "at right angles to c"}, "Pt5": {"Vzz_1e21_V_per_m2": -5.81, "asymmetry": 0.17, "Vzz_axis": "at right angles to c"}}}, "structure": {"cell": {"a": 3.925, "c": 15.649}, "sites": [["Mg", "1a", 0, 0, 0], ["Mg", "2g", 0, 0, 0.2498], ["Cr", "1b", 0, 0, 0.5], ["Pt", "1c", 0.5, 0.5, 0], ["Pt", "1d", 0.5, 0.5, 0.5], ["Pt", "2h", 0.5, 0.5, 0.2516], ["Pt", "4i", 0, 0.5, 0.1254], ["Pt", "4i", 0, 0.5, 0.3779]], "relaxed_in": "r²SCAN", "starting_structure": "a calculated one from the Alexandria database"}, "ground_state": {"method": "r²SCAN", "program": "dft", "energy_above_hull_meV_per_atom": 0, "magnetic_order": "antiferromagnetic"}, "notes_on_the_results": {"notes": ["At Pt2, a coarser mesh of k-points changes the gradient by 17%.", "At Pt5, a coarser mesh of k-points changes the gradient by 5%.", "By Löwdin's projections in the DFT code, Pt1's d orbitals hold 9.08 electrons, and dxy + dx²−y² − (dxz + dyz)/2 − dz² is +0.15, with z along the axis of Vzz; Pt3's d orbitals hold 9.10 electrons, and dxy + dx²−y² − (dxz + dyz)/2 − dz² is +0.14, with z along the axis of Vzz; Pt4's d orbitals hold 9.09 electrons, and dxy + dx²−y² − (dxz + dyz)/2 − dz² is +0.15, with z along the axis of Vzz. These counts move charge from anions to cations, so they compare only between sites with like neighbours, and to about 0.03 electron. A positive imbalance makes Vzz more positive, but uneven p orbitals, which aren't counted, often outweigh it.", "The gradient at Pt1, Pt2, Pt3, Pt4 and Pt5 is what is left of large parts that cancel.", "At Mg1, Mg2 and Cr, a coarser mesh of k-points may change the gradient by up to a quarter, or by 0.04 × 10²¹ V/m² where it is small.", "We haven't compared a gradient at Pt1, Pt2, Pt3, Pt4 and Pt5 with measurement, so the known error doesn't cover it.", "At Mg1 the asymmetry comes out as 0.40, and 25Mg's coupling and highest NQR line as 0.041 and 0.012 MHz. Only Vzz is given as a value, and it shows only that the gradient is near zero, since in a metal so small a one may be mostly the k-mesh's noise.", "At Mg2 the asymmetry comes out as 0.55, and 25Mg's coupling and highest NQR line as 0.192 and 0.055 MHz. Only Vzz is given as a value, and it shows only that the gradient is near zero, since in a metal so small a one may be mostly the k-mesh's noise.", "The gradients are those of the magnetic state, whose order, uneven filling of the orbitals or slight distortion can give a site a gradient or an asymmetry that the structure's symmetry forbids. Where it makes a site's atoms differ, the largest is given. Vzz runs from −5.81 to −4.86 at Pt5. An NQR line leaves out the hyperfine field of that order, which would split it.", "Where the asymmetry is near 1, Vzz's sign and axis say little.", "The remaining notes are on the crystal's structure and ground state.", "A non-collinear magnetic order, of which none was calculated, is likely to be lower."]}, "run_times": {"this_property": ["r²SCAN single point with electric field gradients (32 atoms, 200 k-points, spin-polarised): 4.0 min on 16 vCPUs (Intel Xeon).", "r²SCAN single point with electric field gradients on a coarser k-mesh as a check (32 atoms, 112 k-points, spin-polarised): 3.4 min on 16 vCPUs (Intel Xeon).", "r²SCAN single point (32 atoms, 864 k-points, spin-polarised): 6.0 min on 32 vCPUs (AMD EPYC).", "Together these used 5.1 vCPU-hours."]}}